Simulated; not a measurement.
{"formula": "Ba2SmOsO6", "space_group": "Fm-3m", "property": "phonon spectrum", "method": {"name": "harmonic phonons by finite displacements in r²SCAN", "program": "Our DFT code for the forces and phonopy 4.13 for the dynamical matrices, with our own scripts for the force constants, their interpolation and the sums", "known_error": "In our tests of r²SCAN, 11 of 136 crystals with a measured structure had an imaginary mode, and in 7 crystals whose lowest mode was at 20i to 73i cm⁻¹, VASP's lay within 9 cm⁻¹ of it. Those tests had phonopy's usual interpolation, and not this one, which hasn't been tested against measurement. It's least sure for the softest sound waves, which it can make too stiff or too soft, above all in layers, chains or molecules."}, "notes": ["The force constants are from frozen waves at 4 distinct wavevectors, on a superlattice that is at least 11 Å across.", "Its magnetic state has less symmetry than its space group, as has any distortion that comes with it, which can split modes, and where it makes two kinds of one named point, the softer is listed.", "The LO–TO splitting is from Born charges and ε∞ found by perturbation theory in our DFT code with PBEsol+U, on the crystal as relaxed in PBEsol+U, with a U of 2.5 eV on Os, so the longitudinal modes and the highest frequency are less sure than the rest.", "The zone's boundary is listed only where a wave doubles the cell.", "A negative frequency is an imaginary one.", "Our tests of these vibrations against measurement had no crystal with a partly filled 4f shell in the core.", "The values leave out spin–orbit coupling.", "The remaining notes are on the crystal's structure and ground state.", "Sm is calculated as trivalent, with its 4f electrons held in the core, so their moment and levels are left out. Its PAW file is pslibrary's, regenerated with an added f projector that was set by agreement with VASP.", "Sm's empty 4f level may really lie below the conduction band, and narrow the gap.", "The ground state's values with spin–orbit coupling are our DFT code's without it, plus the changes that VASP finds in r²SCAN, since our DFT code can't add it with our PAW files that hold 4f electrons in the core.", "The magnetic orders were compared without spin–orbit coupling, which is strong on Os, and can change which is lowest.", "r²SCAN can choose the wrong magnetic order, or give one to a crystal that really has none."], "caution": "Some of these results are doubtful; see the notes after them.", "structure": {"cell": {"a": 8.473}, "sites": [["Ba", "8c", 0.25, 0.25, 0.25], ["Sm", "4a", 0, 0, 0], ["Os", "4b", 0.5, 0.5, 0.5], ["O", "24e", 0.2685, 0, 0]], "relaxed_in": "r²SCAN", "starting_structure": "a calculated one from the Materials Project"}, "values": {"has_imaginary_modes": true, "most_imaginary_frequency_cm-1": -49, "most_imaginary_at": "Γ", "highest_frequency_cm-1": 801, "optical_frequencies_at_gamma_cm-1": [-49, -47, -47, 91, 92, 92, 92, 93, 93, 188, 188, 192, 249, 249, 257, 311, 311, 314, 345, 347, 347, 558, 558, 563, 626, 635, 801], "frequencies_at_zone_boundary_cm-1": {"X": [53, 67, 67, 70, 72, 72, 99, 99, 114, 127, 177, 183, 183, 189, 189, 263, 263, 282, 303, 303, 335, 335, 384, 400, 553, 553, 562, 628, 726, 768], "L": [72, 72, 81, 81, 82, 85, 106, 120, 122, 124, 125, 160, 176, 177, 178, 229, 280, 280, 322, 325, 325, 327, 376, 390, 591, 596, 610, 617, 756, 758]}, "dispersion_cm-1": {"(ζ, 0, 0)": {"ζ = 0": [-49, -47, -47, 0, 0, 0, 91, 91, 92, 93, 93, 115, 188, 192, 220, 249, 249, 257, 311, 314, 345, 347, 347, 364, 558, 563, 626, 635, 686, 801], "ζ = 1/2*": [26, 46, 46, 82, 84, 84, 94, 94, 100, 112, 116, 142, 176, 193, 195, 257, 262, 263, 307, 310, 341, 346, 368, 382, 563, 567, 601, 638, 715, 790], "ζ = 1": [56, 66, 67, 70, 71, 72, 99, 100, 114, 128, 177, 183, 185, 186, 189, 268, 272, 274, 298, 303, 333, 338, 387, 397, 554, 558, 558, 637, 729, 775]}, "(ζ, ζ, 0)": {"ζ = 0": [-49, -47, -47, 0, 0, 0, 91, 91, 92, 93, 93, 115, 188, 192, 220, 249, 249, 257, 311, 314, 345, 347, 347, 364, 558, 563, 626, 635, 686, 801], "ζ = 1/2*": [57, 72, 77, 82, 88, 96, 97, 115, 116, 125, 126, 146, 169, 178, 198, 245, 268, 286, 311, 319, 330, 334, 382, 384, 574, 585, 605, 619, 735, 773], "ζ = 1": [53, 67, 67, 70, 72, 72, 99, 99, 114, 127, 177, 183, 183, 189, 189, 263, 263, 282, 303, 303, 335, 335, 384, 400, 553, 553, 562, 628, 726, 768]}, "(ζ, ζ, ζ)": {"ζ = 0": [-49, -47, -47, 0, 0, 0, 91, 91, 92, 93, 93, 115, 188, 190, 220, 249, 249, 257, 311, 313, 345, 347, 347, 365, 558, 561, 626, 635, 687, 801], "ζ = 1/4*": [52, 52, 64, 78, 80, 81, 88, 88, 90, 103, 103, 113, 184, 186, 208, 242, 264, 268, 312, 313, 341, 344, 362, 379, 571, 575, 621, 630, 709, 791], "ζ = 1/2": [72, 72, 81, 81, 82, 85, 106, 120, 122, 124, 125, 160, 176, 177, 178, 229, 280, 280, 322, 325, 325, 327, 376, 390, 591, 596, 610, 617, 756, 758]}}, "density_of_states": {"bin_width_cm-1": 50, "percent_of_modes": [1, 22, 14, 12, 2, 8, 13, 7, 0, 0, 0, 8, 5, 0, 3, 3, 0], "percent_imaginary": 0.1}, "mean_frequency_cm-1": null, "zero_point_energy_meV_per_atom": null, "vibrational_entropy_J_per_K_mol_atoms": null, "isochoric_heat_capacity_J_per_K_mol_atoms": null}, "ground_state": {"method": "r²SCAN", "program": "our DFT code", "energy_above_hull_meV_per_atom": 0, "magnetic_order_without_4f_moments": "antiferromagnetic"}, "notes_on_the_results": {"notes": ["For the interpolation, each force constant, apart from the dipoles' part, which is summed by Ewald's method, is shared among its pair's periodic images, with weights that fall as the seventh power of their distance, and the shares are then adjusted to meet Born and Huang's conditions of rotational invariance and zero stress. That leaves the modes at the superlattice's own wavevectors as they were calculated.", "There are imaginary modes at 1 of the 4 wavevectors that were calculated. The lowest calculated mode is 49i cm⁻¹ at Γ. It has 100% of its kinetic energy on O. O moves furthest. So the crystal would distort at 0 K, unless zero-point motion prevents it. Heat can make such a structure stable, which harmonic phonons can't show.", "The optical frequencies at Γ are without the shift of the longitudinal modes, which takes none above the highest.", "The sums over the modes don't count as values, since they need every mode to be real. With every imaginary mode, which is 0.1% of all, taken as a real one of the same size, the sums over the zone give a mean frequency of 282 cm⁻¹, a zero-point energy of 52.4 meV per atom, and at 298 K an entropy of 27.1 and a heat capacity of 20.7 J/(K·mol of atoms). The lowest gap in the spectrum runs from 221 to 229 cm⁻¹.", "The forces are those of its calculated antiferromagnetic order at 0 K.", "The dispersion's lines are in the reciprocal axes of the conventional cell, and run from Γ up to the wave that doubles the primitive cell. A point with * is interpolated, which is least sure for the lowest branches, and can make a real mode imaginary, or an imaginary one real. At ζ = 0 the longitudinal modes have their shift for that direction. The moments make some equivalent directions unlike. Each line is only one of those, and its indices don't say which.", "The remaining notes are on the crystal's structure and ground state.", "Without a U, the gap in r²SCAN of a compound with moments on an open d shell can be several times too narrow."]}, "run_times": {"this_property": ["Our DFT code, r²SCAN single point, 30 runs (spin-polarised): from 21 s (20 atoms, 256 k-points) to 1.9 min (40 atoms, 128 k-points) on 16 vCPUs (AMD EPYC), summing to 39 min.", "Our DFT code, PBEsol+U single point, 2 runs (20 atoms, spin-polarised): 12 s (36 k-points) and 28 s (150 k-points) on 4 vCPUs (AMD EPYC).", "Our DFT code, PBEsol+U single point (20 atoms, 256 k-points, spin-polarised): 16 s on 16 vCPUs (AMD EPYC).", "Our DFT code, PBEsol+U relaxation (20 atoms, 64 k-points, spin-polarised, 5 steps): 27 s on 16 vCPUs (AMD EPYC).", "Our DFT code, PBEsol+U single point with band energies, 2 runs (20 atoms, 150 k-points, spin-polarised): 11 s (bands at 12 k-points) and 18 s (bands at 68 k-points) on 16 vCPUs (AMD EPYC).", "Our DFT code, PBEsol+U DFPT permittivity and Born charges with their ground state (20 atoms, 72 k-points, 144-point k-mesh for the field's response in a reduced basis, spin-polarised): 5.0 min on 16 vCPUs (AMD EPYC).", "phonopy, phonon spectrum and thermal properties from given force constants (10 atoms): 3 s on 4 vCPUs (AMD EPYC).", "phonopy, phonon spectrum and thermal properties from given force constants (10 atoms): 21 s on 1 vCPU (Intel Xeon).", "phonopy, phonon density of states from given force constants (10 atoms): 9 s on 1 vCPU (Intel Xeon).", "phonopy, phonon dispersion from given force constants (10 atoms): 1 s on 1 vCPU (Intel Xeon).", "Together these used 12 vCPU-hours."]}}